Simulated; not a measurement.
{"material": "amorphous SiO₂/largely crystalline HfO₂ with an oxide layer of 75% Ti and 25% Yb", "family": "dipole layers between amorphous silica and largely crystalline hafnia", "design": {"dopant": "Ti", "codopant": "Yb", "share": 25}, "added_cations_1e14_per_cm2": {"Ti": 5.44, "Yb": 1.81}, "method": "Learned potentials made this structure. NEP89 quenched the two films, and PET-MAD relaxed them, and then, with every mass set to 25 u, melted the middle of the stack at 5000 K, held it at 3200 K for 4.5 ps, cooled it to 1400 K in 9 ps and then to 100 K, and relaxed it. r²SCAN in VASP at 420 eV (PAW, Γ point, dipole correction) then relaxed it for up to 12 steps, towards 0.12 eV/Å. Atoms tagged 0 stayed where the potentials put them, and those tagged 2 moved as one body. A threshold shift is the vacuum step of a blank, which is the same stack with a layer of HfO₂, less this stack's. The learned potential is poor for open 4f shells, so it melted Lu in place of Yb, and only the DFT relaxation tells the two apart. There Yb is trivalent, with its 4f electrons held in the core, so their levels are left out of the gap. Our DFT code has no PAW file of Eu, Gd or Yb with 4f in the core, so VASP calculated these cells. The undoped ones are our DFT code's.", "check_against_measurements": "This method missed its check: for six elements, differences between mean shifts were 0.32 V off, where 0.25 was allowed and predicting no change gives 0.44. That supports a large change's direction, and not its size. The other quantities are unchecked. Measured with Ti alone, in other stacks: about +0.25 V for 1 nm of its oxide (Maeng et al., Applied Physics Letters 96, 082905, 2010). No measured shift was compared for Yb.", "limits": "There is no silicon channel, gate metal or fixed charge, and the layer was put at the interface by hand. The potentials have no explicit long-range electrostatics. PET-MAD's energies favour large dipoles more than r²SCAN's do, so it probably exaggerates differences between layers. The slab's free faces can set its gap. The melt's height is fixed by an assumed volume for each oxide, which the added thickness mostly repeats.", "note": "This is one small glass. Its step scatters from glass to glass by 0.6 to 1.2 V, depending on the layer, so only the mean of many is a prediction. A state's shares are of its weight inside VASP's PAW spheres, and another division would give other shares.", "zero_of_the_shifts": "The blank only adds HfO₂ to HfO₂, which should shift nothing, yet its vacuum step lies 0.26 ± 0.05 V from that of the stack with no layer, for an unknown cause. So the zero of these shifts is unsure by about that much, and those from the blank were mostly more negative than the measured ones. This layer's mean shift is negative from the blank and positive from the stack with no layer, so the calculation doesn't show which way it moves a threshold.", "threshold_shift_of_all_cells_V": {"mean": -0.087, "standard_error": 0.07, "cells": 126, "mean_from_the_stack_with_no_layer": 0.182}, "r2SCAN": {"vacuum_step_hafnia_less_silica_eV": -0.942, "slab_gap_eV": 2.936, "highest_filled_state_shares": {"O": 0.93, "Si": 0.0, "Hf": 0.07, "Ti": 0.0, "Yb": 0.0}, "lowest_empty_state_shares": {"O": 0.08, "Si": 0.0, "Hf": 0.03, "Ti": 0.88, "Yb": 0.01}, "threshold_shift_V": -0.912, "largest_force_left_eV_per_angstrom": 0.093, "dopants": {"Ti": {"effective_coordination_number": 4.63, "oxygen_bond_angstrom": 1.903, "share_of_its_oxygens_on_Si": 0.22, "share_of_its_oxygens_on_Hf": 0.78}, "Yb": {"effective_coordination_number": 5.17, "oxygen_bond_angstrom": 2.211, "share_of_its_oxygens_on_Si": 0.64, "share_of_its_oxygens_on_Hf": 0.45}}, "Si_O_Si_bridges": 42, "oxygens_on_one_Si": 12, "O_O_bonds": 0}, "structure_from_the_learned_potentials": {"cell_angstrom": [10.5, 10.5, 29.0], "elements": "O O O O O O O O O O Si O O Si O Si O Si Si Si O O Si O Si Si O O O O O O O O O Si Si Si Si O O O O Si Si Si Si O O O O O O Si O Si Si Si O Si Si O O O Si O O O O O O O Hf O O Hf O O O Hf Hf O Hf O Hf Hf Hf Hf O Hf O O Hf O O O Hf Hf Hf O O O O O O O O O O O O Hf Hf O Hf Hf O O O Hf O O Hf O O O O O Hf O O O O O O Hf O O Hf O O O O Hf O Ti O Ti Yb O O O O Ti O O Yb O O O Ti O Ti O Ti O O", "tags": "00000010100110011001011100111000000101111111001101010010101110101011111111121122221111221121212211222221111222121122121111112121212212212211222211111111111111111111111", "positions_angstrom": [[5.554, 1.892, 6.237], [6.562, 4.452, 5.729], [10.26, 9.547, 7.675], [0.335, 1.472, 8.794], [4.855, 10.169, 7.602], [3.696, 0.195, 5.261], [8.066, 3.8, 9.603], [0.95, 10.071, 5.348], [3.491, 8.759, 10.618], [6.982, 8.707, 7.703], [5.445, 3.518, 6.532], [8.65, 6.615, 15.593], [4.433, 0.804, 11.424], [2.313, 3.588, 6.165], [0.058, 5.784, 7.94], [3.5, 7.395, 9.696], [1.9, 4.942, 12.567], [0.138, 5.9, 6.326], [1.889, 1.726, 8.397], [6.555, 9.593, 13.374], [4.656, 7.613, 8.507], [2.089, 7.143, 8.936], [4.6, 6.182, 15.746], [7.915, 1.898, 11.433], [2.177, 0.62, 5.721], [10.296, 10.442, 9.003], [6.121, 6.376, 12.786], [2.031, 1.695, 11.941], [8.006, 7.015, 11.044], [8.821, 9.131, 5.644], [3.919, 3.954, 6.074], [5.776, 3.847, 8.121], [0.394, 7.495, 5.976], [2.238, 0.575, 7.33], [6.264, 9.827, 5.461], [4.697, 9.723, 11.154], [7.304, 8.705, 6.089], [3.316, 1.946, 11.04], [0.942, 6.022, 9.264], [0.298, 0.455, 17.757], [8.853, 0.014, 9.798], [6.137, 5.589, 10.039], [5.115, 9.144, 12.648], [2.752, 4.829, 11.16], [7.601, 5.665, 6.172], [6.919, 4.729, 8.926], [8.565, 0.419, 11.37], [9.105, 3.891, 14.44], [7.612, 5.646, 7.794], [3.62, 6.18, 10.793], [9.173, 5.46, 5.725], [9.483, 6.077, 12.911], [2.057, 3.175, 7.713], [10.387, 9.056, 6.132], [0.806, 9.788, 10.16], [5.102, 0.3, 6.118], [6.818, 5.954, 11.453], [5.566, 8.991, 8.468], [1.688, 4.73, 9.916], [0.571, 9.734, 11.79], [8.37, 3.409, 11.146], [7.103, 7.134, 5.635], [6.27, 0.456, 14.186], [1.957, 2.213, 5.299], [9.521, 7.05, 11.601], [1.336, 4.87, 5.815], [5.814, 9.527, 9.984], [10.013, 0.448, 12.131], [3.738, 3.523, 11.163], [10.459, 6.535, 10.416], [3.0, 1.604, 9.514], [7.571, 9.901, 12.145], [1.817, 10.209, 16.656], [8.526, 1.293, 15.818], [2.853, 9.458, 18.272], [1.382, 7.259, 22.206], [3.162, 10.346, 15.1], [9.122, 8.684, 16.607], [8.382, 5.893, 23.682], [10.132, 4.594, 23.311], [4.884, 2.01, 22.209], [4.884, 5.89, 23.678], [10.095, 6.149, 19.581], [7.043, 8.446, 14.403], [2.468, 4.392, 14.917], [8.889, 10.432, 17.496], [6.63, 9.843, 23.308], [6.635, 4.597, 23.309], [0.765, 0.928, 15.258], [4.658, 3.161, 17.817], [6.631, 8.37, 21.916], [3.002, 1.601, 17.797], [1.381, 2.008, 22.21], [3.156, 3.964, 18.93], [1.381, 8.699, 23.731], [8.38, 0.641, 23.686], [4.464, 8.045, 18.35], [6.675, 0.407, 19.662], [10.13, 9.844, 23.309], [3.133, 3.12, 21.925], [10.132, 3.12, 21.923], [8.379, 8.7, 23.728], [4.886, 3.45, 23.736], [3.404, 2.766, 14.329], [1.358, 7.016, 20.147], [9.67, 2.931, 17.741], [6.251, 4.153, 18.58], [4.879, 0.641, 23.681], [10.132, 8.37, 21.919], [3.132, 8.371, 21.919], [4.889, 1.815, 19.789], [8.382, 7.258, 22.204], [3.284, 0.539, 19.558], [7.15, 1.498, 17.959], [4.881, 7.259, 22.204], [3.133, 4.594, 23.311], [0.006, 6.5, 17.663], [1.383, 5.889, 23.68], [5.468, 2.309, 16.21], [6.782, 6.032, 19.508], [8.367, 7.15, 20.089], [1.618, 1.681, 20.042], [1.319, 2.913, 18.485], [0.781, 5.734, 14.946], [8.383, 3.451, 23.736], [8.169, 2.05, 20.118], [10.129, 5.841, 21.724], [8.521, 4.787, 19.348], [8.382, 2.008, 22.211], [4.937, 6.855, 20.036], [1.382, 3.448, 23.739], [3.125, 0.592, 21.725], [1.396, 3.486, 16.506], [3.132, 5.843, 21.725], [10.128, 0.592, 21.726], [2.208, 1.289, 13.873], [4.882, 8.698, 23.732], [6.629, 0.592, 21.725], [10.129, 2.608, 15.658], [0.927, 4.583, 19.543], [1.379, 0.64, 23.683], [6.634, 5.842, 21.721], [6.635, 3.121, 21.922], [3.131, 9.846, 23.309], [0.914, 3.087, 14.047], [2.647, 5.635, 19.721], [6.196, 6.09, 15.618], [8.072, 3.104, 18.709], [2.951, 8.381, 14.276], [1.819, 9.679, 12.842], [5.044, 9.707, 19.492], [10.148, 8.426, 12.11], [8.212, 9.835, 19.224], [7.358, 7.94, 16.18], [9.894, 3.662, 11.635], [7.453, 4.471, 11.996], [7.586, 5.478, 14.139], [6.807, 9.792, 16.684], [3.574, 6.18, 14.458], [3.097, 6.581, 18.323], [6.648, 0.998, 15.879], [6.459, 7.33, 17.941], [0.022, 4.479, 13.135], [4.048, 4.761, 16.437], [10.447, 7.029, 16.001], [1.338, 8.441, 15.749], [4.314, 7.728, 16.276]]}, "structure_after_r2SCAN": {"cell_angstrom": [10.5, 10.5, 29.0], "elements": "O O O O O O O O O O Si O O Si O Si O Si Si Si O O Si O Si Si O O O O O O O O O Si Si Si Si O O O O Si Si Si Si O O O O O O Si O Si Si Si O Si Si O O O Si O O O O O O O Hf O O Hf O O O Hf Hf O Hf O Hf Hf Hf Hf O Hf O O Hf O O O Hf Hf Hf O O O O O O O O O O O O Hf Hf O Hf Hf O O O Hf O O Hf O O O O O Hf O O O O O O Hf O O Hf O O O O Hf O Ti O Ti Yb O O O O Ti O O Yb O O O Ti O Ti O Ti O O", "tags": "00000010100110011001011100111000000101111111001101010010101110101011111111121122221111221121212211222221111222121122121111112121212212212211222211111111111111111111111", "positions_angstrom": [[5.554, 1.892, 6.237], [6.562, 4.452, 5.729], [10.26, 9.547, 7.675], [0.335, 1.472, 8.794], [4.855, 10.169, 7.602], [3.696, 0.195, 5.261], [8.091, 3.827, 9.596], [0.95, 10.071, 5.348], [3.504, 8.82, 10.6], [6.982, 8.707, 7.703], [5.445, 3.518, 6.532], [8.715, 6.711, 15.557], [4.499, 0.867, 11.378], [2.313, 3.588, 6.165], [0.058, 5.784, 7.94], [3.491, 7.445, 9.687], [1.963, 5.012, 12.556], [0.138, 5.9, 6.326], [1.889, 1.726, 8.397], [6.582, 9.694, 13.361], [4.656, 7.613, 8.507], [2.076, 7.187, 8.936], [4.676, 6.342, 15.742], [7.972, 1.96, 11.437], [2.177, 0.62, 5.721], [10.296, 10.442, 9.003], [6.132, 6.405, 12.786], [2.121, 1.771, 11.987], [7.997, 7.076, 11.033], [8.821, 9.131, 5.644], [3.919, 3.954, 6.074], [5.776, 3.847, 8.121], [0.394, 7.495, 5.976], [2.238, 0.575, 7.33], [6.264, 9.827, 5.461], [4.72, 9.774, 11.135], [7.304, 8.705, 6.089], [3.365, 2.0, 11.024], [0.937, 6.055, 9.261], [0.365, 0.368, 17.768], [8.854, 0.04, 9.79], [6.146, 5.592, 10.044], [5.128, 9.235, 12.651], [2.786, 4.879, 11.137], [7.601, 5.665, 6.172], [6.919, 4.729, 8.926], [8.594, 0.473, 11.356], [9.178, 3.995, 14.457], [7.612, 5.646, 7.794], [3.636, 6.24, 10.786], [9.173, 5.46, 5.725], [9.494, 6.143, 12.892], [2.057, 3.175, 7.713], [10.387, 9.056, 6.132], [0.81, 9.794, 10.154], [5.102, 0.3, 6.118], [6.828, 5.994, 11.447], [5.566, 8.991, 8.468], [1.702, 4.774, 9.913], [0.592, 9.772, 11.788], [8.424, 3.47, 11.143], [7.103, 7.134, 5.635], [6.342, 0.574, 14.164], [1.957, 2.213, 5.299], [9.515, 7.114, 11.582], [1.336, 4.87, 5.815], [5.837, 9.53, 9.977], [10.044, 0.498, 12.113], [3.781, 3.581, 11.109], [10.448, 6.581, 10.401], [2.984, 1.608, 9.526], [7.583, 9.968, 12.118], [1.892, 10.292, 16.651], [8.652, 1.394, 15.798], [3.01, 9.678, 18.236], [1.501, 7.529, 22.154], [3.233, 10.472, 15.067], [9.147, 8.799, 16.558], [8.5, 6.163, 23.63], [10.251, 4.864, 23.259], [5.003, 2.28, 22.157], [5.003, 6.16, 23.626], [10.218, 6.389, 19.542], [7.087, 8.546, 14.373], [2.537, 4.557, 14.913], [8.963, 10.538, 17.488], [6.749, 10.113, 23.256], [6.753, 4.867, 23.257], [0.909, 1.106, 15.339], [4.761, 3.356, 17.816], [6.749, 8.64, 21.864], [3.08, 1.85, 17.803], [1.5, 2.278, 22.158], [3.289, 4.222, 18.921], [1.499, 8.969, 23.679], [8.499, 0.911, 23.634], [4.638, 8.295, 18.31], [6.78, 0.659, 19.629], [10.249, 10.114, 23.257], [3.252, 3.39, 21.873], [10.251, 3.39, 21.871], [8.498, 8.97, 23.676], [5.004, 3.72, 23.684], [3.487, 2.941, 14.338], [1.466, 7.292, 20.094], [9.844, 3.043, 17.736], [6.38, 4.343, 18.539], [4.997, 0.911, 23.629], [10.251, 8.64, 21.867], [3.251, 8.641, 21.867], [4.991, 2.06, 19.732], [8.5, 7.528, 22.152], [3.388, 0.774, 19.514], [7.33, 1.672, 17.915], [5.0, 7.529, 22.152], [3.252, 4.864, 23.259], [0.12, 6.673, 17.613], [1.501, 6.159, 23.628], [5.506, 2.368, 16.272], [6.914, 6.227, 19.486], [8.48, 7.356, 20.046], [1.726, 1.941, 20.006], [1.483, 3.199, 18.475], [0.842, 5.871, 14.889], [8.502, 3.721, 23.684], [8.253, 2.302, 20.088], [10.248, 6.111, 21.672], [8.666, 5.019, 19.238], [8.501, 2.278, 22.159], [5.099, 7.147, 20.0], [1.5, 3.718, 23.687], [3.243, 0.862, 21.673], [1.49, 3.695, 16.486], [3.251, 6.113, 21.673], [10.246, 0.862, 21.674], [2.322, 1.45, 13.921], [5.0, 8.968, 23.68], [6.748, 0.862, 21.673], [10.225, 2.741, 15.673], [1.058, 4.853, 19.519], [1.498, 0.91, 23.631], [6.752, 6.112, 21.669], [6.753, 3.391, 21.87], [3.249, 10.116, 23.257], [0.99, 3.203, 14.06], [2.771, 5.909, 19.688], [6.268, 6.192, 15.602], [8.199, 3.314, 18.643], [3.036, 8.529, 14.223], [1.844, 9.723, 12.822], [5.164, 9.972, 19.437], [10.148, 8.479, 12.111], [8.26, 10.016, 19.224], [7.424, 8.036, 16.148], [9.948, 3.733, 11.629], [7.505, 4.529, 11.992], [7.645, 5.553, 14.125], [6.839, 9.938, 16.672], [3.625, 6.346, 14.475], [3.258, 6.841, 18.283], [6.744, 1.118, 15.869], [6.591, 7.476, 17.902], [0.082, 4.57, 13.13], [4.127, 4.918, 16.427], [10.514, 7.18, 15.94], [1.416, 8.572, 15.708], [4.472, 7.908, 16.249]]}, "run_times": ["melt and quench of 2 cells with the learned potential PET-MAD, 64 runs (167 atoms): 2,597 to 5,814 s each on 4 vCPUs (AMD EPYC, Intel Xeon).", "r²SCAN relaxation in VASP, 128 runs (167 atoms): 1,083 to 16,173 s each on 16 vCPUs (AMD EPYC, Intel Xeon).", "HSE06 single point in VASP, 4 runs (167 atoms): 1,856 to 2,210 s each on 16 vCPUs (AMD EPYC, Intel Xeon)."]}